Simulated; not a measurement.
{"formula": "Ti3NiPt2GaAl2", "space_group": "Amm2", "property": "Bader charges", "method": {"name": "r²SCAN, with Bader's analysis of the density", "program": "our DFT code", "known_error": "In our tests on over 100 crystals, our DFT code's and VASP's mean charges of an element differed by 0.01 e in the median, and by about 0.3 e at most, in perchlorates, where our DFT code's match a calculation with all the electrons."}, "notes": ["A Bader charge is not an oxidation state: in a salt it's usually smaller, and in an alloy it also counts how the atoms share the space.", "Our own script averages the atoms' charges, and gives any maximum of the density on a bond between two like atoms of a non-metal or metalloid to those atoms.", "Electrons between the atoms, as in an electride, count as an atom's unless the density has a maximum there.", "The values leave out spin–orbit coupling."], "caution": "The crystal's structure or ground state is in some doubt; see the notes after the results.", "structure": {"cell": {"a": 3.058, "b": 12.315, "c": 7.153}, "sites": [["Ti", "2a", 0, 0, 0], ["Ti", "4d", 0, 0.1883, 0.4234], ["Ni", "2a", 0, 0, 0.6128], ["Pt", "4e", 0.5, 0.1693, 0.1129], ["Ga", "2b", 0.5, 0, 0.3463], ["Al", "4e", 0.5, 0.1312, 0.7496]], "relaxed_in": "r²SCAN", "starting_structure": "a calculated one from the Open Quantum Materials Database"}, "values": {"mean_charges_e": {"Ti": 1.44, "Ni": -2.33, "Pt": -2.45, "Ga": -0.1, "Al": 1.51}, "mean_basin_volumes_Å3": {"Ti": 10.2, "Ni": 20.8, "Pt": 25.8, "Ga": 15.1, "Al": 8.3}}, "ground_state": {"method": "r²SCAN", "program": "our DFT code", "energy_above_hull_meV_per_atom": 13, "magnetic_order": "ferrimagnetic", "kind_of_order_is_decided_in_this_method": false}, "notes_on_the_results": {"notes": ["The remaining notes are on the crystal's structure and ground state.", "The magnetic order is undecided, since the lowest states are too close to rank with confidence. DFT often gives a metal weak moments that the real one lacks, so this one's may not be real."]}, "run_times": {"this_property": ["Our DFT code, r²SCAN single point with Bader charges (9 atoms, 660 k-points, spin-polarised): 58 s on 16 vCPUs (AMD EPYC)."]}}